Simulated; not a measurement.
{"formula": "C9H7BrCuN3O2", "space_group": "P-1", "property": "electronic permittivity and Born charges", "method": {"name": "HSE06 perturbation theory, with the ions held, on the structure from r²SCAN+rVV10", "program": "dft", "known_error": "In our tests of HSE06 on 19 crystals without moments, the electronic permittivity was typically 2% from the measured one, and at worst 35% too low, but no tested crystal was molecular or hydrogen-bonded."}, "notes": ["The indices and the reflectance, at normal incidence, hold well below the gap and above the vibrations, and the polarisability is by Clausius and Mossotti's relation. A single permittivity is a mean over directions, and the single index and the reflectance follow from the mean electronic permittivity. The principal indices are listed lowest first, and the birefringence is their spread.", "Tensors have x along a and y in the plane of a and b, and a Born tensor is that of the atom at its site's listed position, with a row for each direction of the field. An element's sites are numbered in the structure's order.", "The structure's stability wasn't tested in HSE06.", "The remaining notes are on the crystal's structure and ground state.", "r²SCAN binds monovalent Cu in halides too weakly against divalent Cu and the metal, by 0.3 to 0.5 eV for each Cu atom in our tests against measurement. So it makes the real CuCl, CuBr and CuI unstable, and halides with less Cu too stable.", "r²SCAN+rVV10 puts Cu's and Ag's filled d levels too high, so such a compound's gap is typically 0.6 to 1.1 eV too narrow, and can close."], "caution": "Some of these results are doubtful; see the notes after them.", "values": {"electronic_permittivity": 3.34, "refractive_index": 1.83, "principal_refractive_indices": [1.603, 1.78, 2.066], "birefringence": 0.463, "reflectance_below_the_gap": 0.085, "electronic_polarisability_Å3_per_formula_unit": 24.4, "electronic_permittivity_tensor": [[3.02, -0.49, -0.53], [-0.49, 3.25, 0.29], [-0.53, 0.29, 3.74]], "born_charges_e": [{"site": "Cu", "mean": 0.92, "tensor": [[1.29, -0.08, 0.05], [-0.03, 0.81, -0.04], [0.08, -0.05, 0.66]]}, {"site": "C1", "mean": 0.2, "tensor": [[0.06, -0.13, 0.25], [-0.01, 0.51, -0.41], [0.18, -0.17, 0.03]]}, {"site": "C2", "mean": 0.61, "tensor": [[0.43, -0.08, -0.6], [-0.25, 0.22, 0.6], [-0.5, 0.22, 1.19]]}, {"site": "C3", "mean": 2.24, "tensor": [[1.22, -0.95, -0.86], [-0.95, 2.2, 0.44], [-0.83, 0.39, 3.31]]}, {"site": "C4", "mean": -0.33, "tensor": [[-0.35, 0.24, 0.07], [0.23, -0.48, -0.19], [0.08, -0.27, -0.17]]}, {"site": "C5", "mean": 0.79, "tensor": [[0.58, -0.42, -0.55], [-0.47, 0.65, 0.57], [-0.65, 0.56, 1.13]]}, {"site": "C6", "mean": 0.13, "tensor": [[-0.01, -0.17, -0.07], [-0.06, 0.12, -0.06], [-0.31, 0.34, 0.29]]}, {"site": "C7", "mean": -0.58, "tensor": [[-0.37, 0.33, 0.45], [0.34, -0.49, -0.49], [0.5, -0.61, -0.89]]}, {"site": "C8", "mean": 0.1, "tensor": [[0.03, -0.06, -0.24], [-0.17, 0.11, 0.29], [-0.04, -0.04, 0.17]]}, {"site": "C9", "mean": -0.31, "tensor": [[-0.2, -0.04, 0.21], [-0.01, -0.01, -0.14], [0.26, -0.06, -0.74]]}, {"site": "O1", "mean": -1.64, "tensor": [[-0.91, 0.29, 0.75], [0.39, -1.0, -0.34], [0.73, -0.13, -3.01]]}, {"site": "O2", "mean": -1.47, "tensor": [[-1.01, 0.88, 0.4], [0.79, -2.01, -0.34], [0.47, -0.48, -1.41]]}, {"site": "N1", "mean": -0.74, "tensor": [[-0.74, 0.5, -0.1], [0.3, -1.1, 0.04], [0.18, -0.53, -0.37]]}, {"site": "N2", "mean": -0.36, "tensor": [[-0.21, -0.24, 0.13], [-0.13, -0.17, -0.03], [-0.09, 0.53, -0.69]]}, {"site": "N3", "mean": -0.7, "tensor": [[-0.47, 0.32, 0.62], [0.46, -0.4, -0.61], [0.72, -0.47, -1.22]]}, {"site": "H1", "mean": 0.2, "tensor": [[0.23, -0.04, -0.07], [-0.01, 0.14, 0.06], [-0.07, 0.08, 0.25]]}, {"site": "H2", "mean": 0.3, "tensor": [[0.3, -0.06, 0.07], [-0.06, 0.31, -0.13], [0.1, -0.2, 0.28]]}, {"site": "H3", "mean": 1.09, "tensor": [[0.83, -0.46, -0.67], [-0.48, 0.88, 0.72], [-0.78, 0.8, 1.56]]}, {"site": "H4", "mean": 0.16, "tensor": [[0.15, 0.01, 0.07], [0.01, 0.18, -0.02], [0.07, 0.01, 0.15]]}, {"site": "H5", "mean": 0.17, "tensor": [[0.18, 0, 0.02], [-0.01, 0.16, 0.01], [0.04, -0.02, 0.16]]}, {"site": "H6", "mean": 0.16, "tensor": [[0.18, 0.02, 0.02], [0.03, 0.16, -0.03], [-0.01, -0.02, 0.15]]}, {"site": "H7", "mean": 0.18, "tensor": [[0.19, 0.03, 0], [0.05, 0.17, 0], [0, -0.01, 0.2]]}, {"site": "Br", "mean": -1.13, "tensor": [[-1.39, 0.11, 0.04], [0.07, -0.97, 0.1], [-0.14, 0.13, -1.01]]}]}, "structure": {"cell": {"a": 3.817, "b": 6.545, "c": 18.877, "alpha": 93.52, "beta": 91.83, "gamma": 96.35}, "sites": [["Cu", "2i", 0.1232, 0.198, 0.0222], ["C", "2i", -0.0036, 0.9107, 0.8284], ["C", "2i", 0.1529, 0.6196, 0.8501], ["C", "2i", 0.2036, 0.8342, 0.4307], ["C", "2i", 0.474, 0.3469, 0.746], ["C", "2i", 0.3789, 0.5392, 0.7302], ["C", "2i", 0.442, 0.5116, 0.3894], ["C", "2i", 0.3482, 0.7053, 0.3745], ["C", "2i", 0.6106, 0.2255, 0.6935], ["C", "2i", 0.4215, 0.6113, 0.6627], ["O", "2i", 0.1733, 0.78, 0.492], ["O", "2i", 0.1117, 0.0097, 0.4103], ["N", "2i", -0.0023, 0.2254, 0.1198], ["N", "2i", 0.1303, 0.8487, 0.7688], ["N", "2i", 0.2309, 0.6619, 0.783], ["H", "2i", 0.1113, 0.9444, 0.1639], ["H", "2i", 0.2106, 0.4835, 0.8757], ["H", "2i", 0.0076, 0.0892, 0.4509], ["H", "2i", 0.4416, 0.2914, 0.7986], ["H", "2i", 0.4072, 0.4571, 0.442], ["H", "2i", 0.6843, 0.0757, 0.7049], ["H", "2i", 0.345, 0.7605, 0.6516], ["Br", "2i", 0.4027, 0.7583, 0.053]], "relaxed_in": "r²SCAN+rVV10", "starting_structure": "a measured one from the Crystallography Open Database"}, "ground_state": {"method": "r²SCAN+rVV10", "program": "dft", "energy_above_hull_meV_per_atom": 228, "magnetic_order": "none"}, "notes_on_the_results": {"notes": ["Where the gap without exact exchange is narrow or closed, as it is here, HSE06's electronic permittivity can be far off.", "The remaining notes are on the crystal's structure and ground state.", "The crystal's relaxation moved far from the starting structure.", "Its volume ends 10% smaller and its cell's b ends 13% shorter than in the measured structure from which it began. The calculation leaves out thermal and zero-point expansion."]}, "run_times": {"this_property": ["HSE06 single point (46 atoms, 18 k-points): 36 s on 16 vCPUs (Intel Xeon).", "HSE06 DFPT permittivity and Born charges with their ground state (46 atoms, 18 k-points, further k-points of its own for the field's response): 7.0 min on 32 vCPUs (Intel Xeon).", "Together these used 3.9 vCPU-hours."]}}